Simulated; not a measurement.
{"formula": "LaMg2Zn4", "space_group": "I4/mmm", "property": "orbital make-up of the electronic states", "method": {"name": "r²SCAN, with Löwdin's projections of the states", "program": "our DFT code", "known_error": "In our tests on 61 crystals, our DFT code and VASP agreed within 0.05 eV on a centre and 1 point on a share nine times in ten, but another choice of orbitals often changes a share by 10 to 60% of itself, and typically moves a centre by 0.1 eV, or by 0.3 for an early metal's d and 0.7 for a metal's p."}, "notes": ["Our DFT code projects the states on free atoms' orbitals, made orthogonal by Löwdin's method, and our own script averages over energy, so counts and shares are approximate.", "A shell's centre is the mean energy of the middle 80% of its filled states, over all its element's atoms, and its marks are the means around their 10% and 90% points. Its count includes its share of the bonds, so a formally empty shell has one too.", "In our tests against measurement (in arXiv:1505.05245 and arXiv:2007.11150), r²SCAN put the d states of Zn and Cd 1.6 to 3.2 eV too high.", "Energies are from the Fermi level, and states are counted down to −12 eV, or −17 for La 5d and Zn 3d. A shell may have gaps between its marks, so its centre is a mean and needn't be a level. Weight in a distant band can pull a mark far out, and the centre too.", "Densities of states are of both spins, and are converged to about 5%, except beside narrow peaks and in dips. Those at the Fermi level are averaged over about 0.1 eV, so beside a steep edge they take in its tail.", "The d shell of La is wide enough to take in part of the neighbours' states, so its weight in the filled states and at the Fermi level can be too high.", "The f shell of La is empty in the free atom, so its count is mixed in from other states, and its weight in the filled states and at the Fermi level depends much on the projection."], "caution": "Some of these results are doubtful; see the notes after them.", "values": {"filled_shells": {"La 5d": {"electrons_per_atom": 3.2, "centre_eV": -2.48, "lower_mark_eV": -6.0, "upper_mark_eV": -0.5}, "La 4f": {"electrons_per_atom": 0.2, "centre_eV": -1.55, "lower_mark_eV": -4.7, "upper_mark_eV": -0.2}, "Zn 3d": {"electrons_per_atom": 10.0, "centre_eV": -7.76, "lower_mark_eV": -8.1, "upper_mark_eV": -7.4}}, "states_at_the_fermi_level_per_eV_per_atom": 0.38, "mean_states_per_eV_per_atom_in_ranges_from_the_fermi_level": {"−1.5 to 0 eV": 0.35, "−0.3 to 0 eV": 0.31, "0 to 0.3 eV": 0.51, "0 to 1.5 eV": 0.58}, "shares_at_the_fermi_level_percent": {"La 5d": 38, "La 4f": 4, "Zn 3d": 1, "the rest": 57}, "states_at_the_fermi_level_per_eV_per_atom_of_its_element": {"La 5d": 1.0, "La 4f": 0.11, "Zn 3d": 0.007}}, "structure": {"cell": {"a": 6.968, "c": 5.58}, "sites": [["La", "2a", 0, 0, 0], ["Mg", "4d", 0, 0.5, 0.25], ["Zn", "8h", 0.3131, 0.3131, 0]], "relaxed_in": "r²SCAN", "starting_structure": "a calculated one from the Alexandria database"}, "ground_state": {"method": "r²SCAN", "program": "our DFT code", "energy_above_hull_meV_per_atom": 36, "magnetic_order": "none"}, "notes_on_the_results": {"notes": ["Within 1.5 eV of the Fermi level the density of states, per eV and atom and averaged over about 0.1 eV, is highest (0.73) at +0.45 eV. Within 1.5 eV of the Fermi level it is lowest (0.30) at −0.45 eV.", "The rest of the states lies in shells that aren't named, such as most elements' outer s, or in no orbital, as between the atoms. At the Fermi level it is so large that the named shells are a poor description. Most metals' empty p shells aren't projected on, so their neighbours' counts and shares take in part of that weight."]}, "run_times": {"this_property": ["Our DFT code, r²SCAN single point with density of states (7 atoms, 8×8×8 k-mesh, 15×15×15 k-mesh for the density of states): 14 s on 16 vCPUs (AMD EPYC)."]}}